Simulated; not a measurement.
{"formula": "C9H8N2O7S", "space_group": "P-1", "property": "orbital make-up of the electronic states", "method": {"name": "r²SCAN+rVV10, with Löwdin's projections of the states", "program": "our DFT code", "known_error": "In our tests on 61 crystals, our DFT code and VASP agreed within 0.05 eV on a centre and 1 point on a share nine times in ten, but another choice of orbitals often changes a share by 10 to 60% of itself, and typically moves a centre by 0.1 eV, or by 0.3 for an early metal's d and 0.7 for a metal's p."}, "notes": ["Our DFT code projects the states on free atoms' orbitals, made orthogonal by Löwdin's method, and our own script averages over energy, so counts and shares are approximate.", "A shell's centre is the mean energy of the middle 80% of its filled states, over all its element's atoms, and its marks are the means around their 10% and 90% points. Its count includes its share of the bonds, so a formally empty shell has one too.", "Energies are from the valence-band top, and states are counted down to −12 eV. A shell may have gaps between its marks, so its centre is a mean and needn't be a level. Weight in a distant band can pull a mark far out, and the centre too.", "The shares of the highest filled and the lowest empty state are means over any states that are degenerate with them. Those within 0.3 eV can differ, since a flatter band nearby can outweigh that state.", "The rest of the states lies in shells that aren't named, such as most elements' outer s, or in no orbital, as between the atoms.", "The remaining notes are on the crystal's structure and ground state.", "In a crystal of molecules, the gap in r²SCAN+rVV10 was typically 35 to 45% narrower than by G₀W₀ in our tests."], "caution": "Some of these results are doubtful; see the notes after them.", "structure": {"cell": {"a": 7.706, "b": 7.941, "c": 9.73, "alpha": 87.46, "beta": 66.95, "gamma": 68.14}, "sites": [["C", "2i", 0.0209, 0.2518, 0.3795], ["C", "2i", 0.0429, 0.7719, 0.09], ["C", "2i", 0.0692, 0.1715, 0.6043], ["C", "2i", 0.1135, 0.6807, 0.3094], ["C", "2i", 0.1386, 0.1281, 0.4458], ["C", "2i", 0.1395, 0.0895, 0.8188], ["C", "2i", 0.1687, 0.6595, 0.1528], ["C", "2i", 0.1573, 0.5963, 0.5383], ["C", "2i", 0.2272, 0.5634, 0.3856], ["H", "2i", 0.0834, 0.7502, -0.0288], ["H", "2i", 0.2408, 0.5088, 0.5988], ["H", "2i", 0.2483, -0.0015, 0.86], ["H", "2i", 0.3094, 0.5506, 0.0819], ["H", "2i", 0.3174, 0.9509, 0.611], ["H", "2i", 0.366, 0.9396, 0.272], ["H", "2i", 0.4257, 0.3202, 0.8482], ["H", "2i", 0.4766, 0.1943, 0.9663], ["O", "2i", 0.0387, 0.3698, 0.1583], ["O", "2i", 0.1712, 0.075, 0.1527], ["O", "2i", 0.3064, 0.9824, 0.3844], ["O", "2i", 0.3876, 0.5382, 0.7868], ["O", "2i", 0.4387, 0.2758, 0.1816], ["O", "2i", 0.4647, 0.1936, 0.8709], ["O", "2i", 0.4949, 0.7269, 0.5927], ["N", "2i", 0.0817, 0.2315, 0.219], ["N", "2i", 0.1873, 0.0635, 0.6727], ["S", "2i", 0.4646, 0.378, 0.2884]], "relaxed_in": "r²SCAN+rVV10", "starting_structure": "a measured one from the Crystallography Open Database"}, "values": {"filled_shells": {"C 2p": {"electrons_per_atom": 2.7, "centre_eV": -5.31, "lower_mark_eV": -10.2, "upper_mark_eV": -1.3}, "H 1s": {"electrons_per_atom": 0.5, "centre_eV": -6.7, "lower_mark_eV": -10.6, "upper_mark_eV": -3.8}, "O 2p": {"electrons_per_atom": 4.7, "centre_eV": -3.45, "lower_mark_eV": -8.0, "upper_mark_eV": -1.0}, "N 2p": {"electrons_per_atom": 2.7, "centre_eV": -7.31, "lower_mark_eV": -10.9, "upper_mark_eV": -3.4}, "S 3p": {"electrons_per_atom": 1.5, "centre_eV": -6.71, "lower_mark_eV": -11.0, "upper_mark_eV": -4.5}}, "shares_within_0.3_eV_of_the_valence_band_top_percent": {"C 2p": 62, "O 2p": 33, "N 2p": 4, "the rest": 1}, "shares_within_0.3_eV_of_the_conduction_band_bottom_percent": {"C 2p": 45, "O 2p": 28, "N 2p": 24, "the rest": 3}, "shares_of_the_highest_filled_state_percent": {"C 2p": 66, "O 2p": 29, "N 2p": 4, "the rest": 1}, "shares_of_the_lowest_empty_state_percent": {"C 2p": 46, "O 2p": 25, "N 2p": 25, "H 1s": 1, "the rest": 3}}, "ground_state": {"method": "r²SCAN+rVV10", "program": "our DFT code", "energy_above_hull_meV_per_atom": 309, "magnetic_order": "none"}, "notes_on_the_results": {"notes": ["What a shell has below the lowest energy that is counted, as in the 2s bands of N, O and F, is left out, so its count can be short. That limit may run through a band here, so the marks and centres of C 2p, H 1s, N 2p and S 3p may depend on it.", "The remaining notes are on the crystal's structure and ground state.", "Its volume ends 7% smaller than in the measured structure from which it began. The calculation leaves out thermal and zero-point expansion."]}, "run_times": {"this_property": ["Our DFT code, r²SCAN+rVV10 single point with density of states (54 atoms, 48 k-points, 504-point k-mesh for the density of states): 2.6 min on 16 vCPUs (AMD EPYC)."]}}